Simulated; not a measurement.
{"formula": "Rb2LaScSe4", "space_group": "P2/m", "property": "band gap", "method": {"name": "HSE06, without phonons or spin–orbit coupling, but for the values that name the coupling", "program": "dft", "known_error": "In our tests on 150 semiconductors to which it gave 1 to 4 eV, HSE06 missed the measured gap by 0.3 eV on average, and was up to about 1 eV too narrow in ionic ones."}, "notes": ["The change that spin–orbit coupling makes to the gap is from HSE06 made self-consistent with it.", "In our tests on 16 gaps under 4 eV, HSE06 with the coupling was 0.2 eV narrower than measured on average, and it can be 1 eV narrower in an ionic crystal.", "Coordinates of k are in the reciprocal axes of the conventional cell."], "structure": {"cell": {"a": 7.326, "b": 4.225, "c": 8.243, "beta": 107.1}, "sites": [["Rb", "1a", 0, 0, 0], ["Rb", "1e", 0.5, 0.5, 0], ["La", "1f", 0, 0.5, 0.5], ["Sc", "1g", 0.5, 0, 0.5], ["Se", "2m", 0.2564, 0, 0.6999], ["Se", "2n", 0.2893, 0.5, 0.3088]], "relaxed_in": "r²SCAN+rVV10", "starting_structure": "a calculated one from the Alexandria database"}, "values": {"band_gap_eV": 2.52, "gap_type": "indirect, but nearly direct", "valence_top_at": "Γ", "conduction_bottom_at": "zone-boundary point k = (0.5, 0.5, −0.5)", "least_direct_gap_eV": 2.53, "least_direct_gap_at": "Γ", "band_gap_with_spin_orbit_eV": 2.39, "least_direct_gap_with_spin_orbit_eV": 2.41}, "ground_state": {"method": "r²SCAN+rVV10", "program": "dft", "energy_above_hull_meV_per_atom": 37, "band_gap_eV": 1.99, "magnetic_order": "none"}, "run_times": {"this_property": ["HSE06 single point with band energies, 2 runs (8 atoms): 19 s (30 k-points, bands at 6 k-points) and 28 s (48 k-points, bands at 4 k-points) on 16 vCPUs (Intel Xeon).", "r²SCAN+SOC single point with band energies (8 atoms, 32 k-points, with a search for the band edges over many further k-points): 11 s on 16 vCPUs (Intel Xeon).", "HSE06+SOC single point with band energies (8 atoms, 30 k-points, bands at 1 k-point): 1.7 min on 16 vCPUs (Intel Xeon).", "r²SCAN single point, 2 runs (8 atoms): 13 s (36 k-points) and 29 s (168 k-points) on 4 vCPUs (Intel Xeon).", "r²SCAN single point with band energies, 2 runs (8 atoms, 36 k-points): 13 s (bands at 26 k-points) and 15 s (bands at 100 k-points) on 4 vCPUs (Intel Xeon).", "Together these used 48 vCPU-minutes."]}}